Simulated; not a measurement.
{"formula": "Ca4Al2Si2O11", "space_group": "C2", "property": "point defect", "of": {"defect": "Li on Ca's site", "site": ["Ca", "2a", 0, 0, 0]}, "method": {"name": "r²SCAN supercell at one k-point, searched from several starting structures in PBEsol, corrected for its size, and set against HSE06's band edges", "program": "VASP 6.6.1, with our DFT code for the band edges and the permittivity, and pydefect 0.10.1 for the correction", "known_error": "Twenty-four acceptors' levels were 0.26 eV from measured ones on average, and mostly too deep, and localised holes were up to 0.8 eV too deep; formation energies were 0.5 eV off for Schottky and Frenkel pairs, nearly all in halides, and a like calculation of neutral oxygen vacancies was 0.8 eV off."}, "notes": ["The remaining notes are on the crystal's structure and ground state.", "The gap in r²SCAN is typically 20 to 30% too narrow, by our tests."], "caution": "Some of these results are doubtful; see the notes after them.", "values": {"host_band_gap_eV": 6.57, "stable_charges": [0, -1], "further_charges_may_be_stable": true, "transition_levels": [{"charges": "0/-1", "above_valence_band_eV": 1.41, "below_conduction_band_eV": 5.16, "kind": "hole localised at the defect"}], "formation_energy_with_fermi_level_at_valence_band_top_eV": {"+1": 2.49, "0": 1.66, "-1": 3.08}, "formation_energy_with_fermi_level_in_mid_gap_eV": -0.21, "growth_for_these_energies": {"favours_the_defect": "most", "chemical_potentials_from_elements_at_0_K_eV": {"Li": -3.3, "Ca": -5.63}, "in_equilibrium_with": ["the phases into which the crystal would decompose, in its place", "O₂ gas at 1000 K and 1 bar", "solid Ca₂SiO₄ from the Materials Project", "solid Ca₂Al₂SiO₇ from the Materials Project", "solid LiAl₅O₈ from the Materials Project", "solid Ca₃Al₂Si₃O₁₂ from the Materials Project"]}, "unpaired_electrons": {"0": 1, "-1": 0}, "capture_of_a_carrier": {"charge_before": 0, "captures": "electron", "zero_phonon_line_eV": 5.16, "relaxation_energy_eV": 1.23, "mean_phonon_energy_meV": 70, "huang_rhys_factor": 17.7, "classical_barrier_to_nonradiative_capture_eV": 3.12, "emission_peak_if_radiative_eV": 3.92, "emission_width_at_300_K_eV": 0.74}}, "structure": {"cell": {"a": 9.146, "b": 5.206, "c": 9.125, "beta": 109.52}, "sites": [["Ca", "2a", 0, 0, 0], ["Ca", "2b", 0, 0.5685, 0.5], ["Ca", "4c", 0.2382, 0.5061, 0.2215], ["Al", "4c", 0.1277, 0.507, 0.8793], ["Si", "4c", 0.1095, 0.0157, 0.3389], ["O", "2a", 0, 0.5334, 0], ["O", "4c", 0.0163, 0.7931, 0.7535], ["O", "4c", 0.0203, 0.2893, 0.2812], ["O", "4c", 0.1662, 0.9541, 0.5193], ["O", "4c", 0.2249, 0.2251, 0.9906], ["O", "4c", 0.2483, 0.9957, 0.2622]], "relaxed_in": "r²SCAN", "starting_structure": "a calculated one from the Materials Cloud three-dimensional crystals database, as copied in the data set Massive Atomic Diversity"}, "ground_state": {"method": "r²SCAN", "program": "our DFT code", "energy_above_hull_meV_per_atom": 34, "magnetic_order": "none"}, "notes_on_the_results": {"notes": ["Charges from +1 to −1 were calculated, in a supercell of 76 atoms whose images lie 10.4 Å apart. There, at one mean-value k-point, away from Γ, VASP relaxed 15 defect structures with PBEsol, and then, with r²SCAN, the best at each charge that the defect held. A relaxation stops, often at its first step in the second functional, once it is predicted to gain under 4 meV more in the first or 8 meV in the second, and that gain is counted. One that runs out of steps may have up to 50 meV left. The size correction (after Kumagai and Oba) uses a static permittivity of 11.6 to 19.1 by axis. Of three sites it is on the one that is lowest at a charge of −1, by 0.22 and 0.33 eV in PBEsol. Its other charges were started only there, and on another site its levels may differ.", "Aligned by the mean electrostatic potential, HSE06's valence-band top lies 0.82 eV below r²SCAN's, and its conduction-band bottom 0.19 eV above r²SCAN's, whose gap is 5.56 eV with the supercell's settings. Unless it is said below, a deep level stays put while those edges move, so its depth changes by that edge's shift.", "At the level (0/−1) the hole is localised on a single O (one with 2 Al and 3 Ca neighbours). Its energy is taken from the orbital that it empties, in the distorted cell with that orbital filled, since r²SCAN would spread it out, and moves with the valence-band top from r²SCAN to HSE06. It isn't known whether the defect can turn positive, since no starting structure put a second hole into the first one's distortion.", "At a charge of −1, it has 5 O at 2.09 to 2.43 Å and 2 Si at 2.93 to 2.99 Å, where Ca had 10 O at 2.39 to 2.87 Å and 2 Si at 2.92 Å (of which 5 O are now 2.81 to 3.31 Å away), and lies 0.7 Å off the site. At a charge of 0 the defect has the localised hole. 66% of its orbital is on one O, with 21% in all on two more O nearby. The first O's 2 bonds to Al, of 1.82 Å, lengthen by between 0.07 and 0.10 Å, and its 3 bonds to Ca, of 2.33 to 2.58 Å, lengthen by between 0.03 and 0.30 Å.", "These energies put the crystal 34 meV per atom above its competing phases of other formulas, so it is taken as level with them, which narrows the chemical potentials' range or fixes them.", "At a charge of 0 the defect can capture an electron from the conduction-band bottom, which frees 5.16 eV. The atoms then move, by 2.4 amu^½ Å in mass-weighted distance, and give 1.23 eV to phonons, so the emission peaks at 3.92 eV. Of that relaxation, 0.45 eV is the correction for the cell's size, mostly for the ions' polarisation beyond it. The motion and its forces are only those within the cell. By the forces that set off that motion, the phonons' mean energy is 70 meV, and so the Huang–Rhys factor is 18. That makes the band 0.69 eV wide at half its height in the cold, and 0.74 eV at 300 K. The two states' parabolas cross 3.1 eV up, which is the classical barrier to capture without light. Any error in HSE06's gap passes into these energies. Stiff modes rule the phonons' mean energy, so the Huang–Rhys factor is a lower bound. The electron is taken from its band's edge, though by this method it first traps itself in this crystal, by 0.67 eV, which would lower the zero-phonon line by as much. In our tests in GaN, this method's emission peaks were 0.15 to 0.9 eV too low.", "By this method a hole also traps itself in the perfect crystal, by 0.83 eV, so no more than the rest of its depth binds it to the defect.", "O₂ is taken as no richer than at 1000 K and 1 bar, and all else is at 0 K. With the Fermi level less than 3.49 eV below the conduction-band bottom its energy is below zero, so it would form until it had pushed the Fermi level back.", "Only the nearest neighbours are listed, so longer bonds may be left out. HSE06 often makes so wide a gap too narrow, by a few tenths of an eV or, in the widest, by over 2 eV, so levels may lie further from one edge or both than is given, and one just inside the true gap may be missed. The edges' error also passes into the formation energies of charged states, and of those with a shallow or localised carrier."]}, "run_times": {"this_property": ["Our DFT code, r²SCAN single point (19 atoms, 64 k-points): 16 s on 4 vCPUs (AMD EPYC).", "Our DFT code, HSE06 single point with band energies (19 atoms, 24 k-points, bands at 1 k-point): 52 s on 16 vCPUs (AMD EPYC).", "Our DFT code, r²SCAN single point with band energies (19 atoms, 98 k-points, bands at 4 k-points): 20 s on 4 vCPUs (AMD EPYC).", "Our DFT code, r²SCAN DFPT Γ-point phonons, permittivity and Born charges with their ground state (19 atoms, 64 k-points, further k-points of its own for the field's response): 36 s on 16 vCPUs (AMD EPYC).", "pydefect, finite-size charge corrections, 31 runs: 2 to 5 s each on 4 vCPUs, summing to 85 s.", "Its runs, timed or not, include those on the perfect crystal, and any on an element, but not those behind its hull of competing phases."]}}